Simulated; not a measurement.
{"formula": "CaMgZn2Ga2", "space_group": "P-3m1", "property": "relaxed structure and formation energy", "method": {"name": "r²SCAN", "program": "dft", "known_error": "On alloys and other crystals with few anions or none in our tests, it missed measured formation enthalpies by 0.05 eV per atom and volumes by 1.5% on average. Its competing phases and elements may have used any of our builds. Put on one zero, their energies agreed within 0.13 meV per atom in nine of ten, but about one magnetic run in fifty ended in another state."}, "notes": ["A learned potential took the relaxation's first steps, and DFT finished it. No distortion of lower symmetry was looked for, except any that an order of spins or orbitals brings, so the crystal may be unstable against one.", "The hull is built from a list of measured and predicted phases of these elements, in the same method. Most of those were relaxed by a learned potential and then loosely by DFT, which in a few left the potential's cell as it was.", "The states at the Fermi level are averaged over about 0.1 eV.", "Our list of phases has no other structure of this formula, so none was compared."], "structure": {"cell": {"a": 4.335, "c": 7.082}, "sites": [["Ca", "1a", 0, 0, 0], ["Mg", "1b", 0, 0, 0.5], ["Zn", "2d", "1/3", "2/3", 0.2912], ["Ga", "2d", "1/3", "2/3", 0.7238]], "relaxed_in": "r²SCAN", "before_relaxation": {"source": "a calculated one from the Alexandria database", "space_group": "P-3m1", "cell": {"a": 4.389, "c": 7.122}, "sites": [["Ca", "1a", 0, 0, 0], ["Mg", "1b", 0, 0, 0.5], ["Zn", "2d", "1/3", "2/3", 0.2878], ["Ga", "2d", "1/3", "2/3", 0.7282]]}}, "values": {"formation_energy_eV_per_atom": -0.339, "energy_above_hull_meV_per_atom": 44, "cohesive_energy_eV_per_atom": 2.41, "band_gap_eV": 0.0, "states_at_fermi_level_per_eV_per_atom": 0.29, "unenhanced_sommerfeld_coefficient_mJ_per_K2_per_mol_of_atoms": 0.68, "density_g_per_cm3": 4.82, "volume_Å3_per_atom": 19.21, "magnetic_order": "none", "dimensions_of_bonding": 3, "is_polar": false, "nearest_neighbours_Å": {"Zn–Ga": 2.5, "Mg–Zn": 2.91, "Ca–Ga": 3.18}, "neighbours": {"Ca": "6 Ga at 3.18 Å, 6 Zn at 3.24 Å and 2 Mg at 3.54 Å", "Mg": "6 Zn at 2.91 Å, 6 Ga at 2.96 Å and 2 Ca at 3.54 Å", "Zn": "4 Ga (3 at 2.50 and 1 at 3.06 Å), 3 Mg at 2.91 Å and 3 Ca at 3.24 Å", "Ga": "4 Zn (3 at 2.50 and 1 at 3.06 Å), 3 Mg at 2.96 Å and 3 Ca at 3.18 Å"}, "shortest_distances_of_other_pairs_Å": {"Zn–Zn": 3.87}, "lowest_mixture_of_other_formulas": [{"formula": "CaGa2", "space_group": "P6_3/mmc", "share_of_atoms": 0.5, "formation_energy_eV_per_atom": -0.601, "structure_is_from": "the Materials Project"}, {"formula": "MgZn2", "space_group": "P6_3/mmc", "share_of_atoms": 0.5, "formation_energy_eV_per_atom": -0.165, "structure_is_from": "the Materials Project"}], "energy_above_that_mixture_meV_per_atom": 44}, "notes_on_the_results": {"notes": ["The formation energy is relative to fcc Ca, hcp Mg, hcp Zn and α-Ga.", "No lower state came from starting with parallel spins."]}, "run_times": {"relaxation_and_ground_state": ["The learned potential PET-MAD, first guess at the structure, which DFT may not use (6 atoms): 15 s on 4 vCPUs (AMD EPYC).", "r²SCAN single point, 5 runs (6 atoms): from 7 s (320 k-points, light settings) to 12 s (972 k-points) on 4 vCPUs (AMD EPYC), summing to 50 s.", "r²SCAN relaxation (6 atoms, 450 k-points, 5 steps): 16 s on 4 vCPUs (AMD EPYC).", "r²SCAN relaxation (6 atoms, 972 k-points, 4 steps): 10 s on 16 vCPUs (AMD EPYC).", "r²SCAN single point with band energies (6 atoms, 450 k-points, bands at 254 k-points): 21 s on 4 vCPUs (AMD EPYC).", "Together these used 9.5 vCPU-minutes."]}}